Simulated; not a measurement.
{"formula": "Pd5Au2Al", "space_group": "I4/mmm", "property": "electric field gradients and quadrupole couplings", "method": {"name": "r²SCAN", "program": "our DFT code", "known_error": "These runs use's own PAW data, which differ from the ground state's."}, "notes": ["The gradients are for atoms at rest. Vzz is the tensor's principal value of largest size. A coupling is the size of eQVzz/h, for the isotope's tabulated quadrupole moment Q (Stone, IAEA, INDC(NDS)-0833, 2021). A site's number counts its element's sites in the structure's order.", "Spin–orbit coupling is left out, which can move the gradients at and beside Au. In our tests it moved some heavy elements' by next to nothing, and Bi's in Bi₂Se₃ by over half."], "caution": "Some of these results are doubtful; see the notes after them.", "values": {"sites": {"Pd1": {"Vzz_1e21_V_per_m2": -4.38, "asymmetry": 0.0, "isotope": "105Pd", "quadrupole_coupling_size_MHz": 69.9, "highest_NQR_line_MHz": 21.0}, "Pd2": {"Vzz_1e21_V_per_m2": -2.31, "asymmetry": 0.19, "isotope": "105Pd", "quadrupole_coupling_size_MHz": 36.8, "highest_NQR_line_MHz": 11.0}, "Au": {"Vzz_1e21_V_per_m2": 2.26, "asymmetry": 0.0, "Vzz_axis": "along c", "isotope": "197Au", "quadrupole_coupling_size_MHz": 29.9, "highest_NQR_line_MHz": 14.9}, "Al": {"Vzz_1e21_V_per_m2": -0.48, "asymmetry": 0.0, "isotope": "27Al", "quadrupole_coupling_size_MHz": 1.72, "highest_NQR_line_MHz": 0.515}}}, "structure": {"cell": {"a": 3.983, "c": 15.452}, "sites": [["Pd", "2a", 0, 0, 0], ["Pd", "8g", 0, 0.5, 0.1172], ["Au", "4e", 0, 0, 0.2497], ["Al", "2b", 0, 0, 0.5]], "relaxed_in": "r²SCAN", "starting_structure": "a calculated one from the Alexandria database"}, "ground_state": {"method": "r²SCAN", "program": "our DFT code", "energy_above_hull_meV_per_atom": 9, "magnetic_order": "none"}, "notes_on_the_results": {"notes": ["By Löwdin's projections in our DFT code, Au's d orbitals hold 9.72 electrons, and dxy + dx²−y² − (dxz + dyz)/2 − dz² is −0.01, with z along the axis of Vzz. These counts move charge from anions to cations, so they compare only between sites with like neighbours, and to about 0.03 electron. A positive imbalance makes Vzz more positive, but uneven p orbitals, which aren't counted, often outweigh it.", "The gradient at Pd1 and Pd2 is what is left of large parts that cancel. In our repeats of gradients over 0.3 × 10²¹ V/m² that passed our other checks, our DFT code's and VASP's sizes differed by over a quarter at 3 of 36 sites of Pd.", "The gradient at Au is less sure than the known error says. Those of linear gold(I) were 11 to 38% too small, and those of square-planar gold(III) up to 1.9 mm/s off, most of all where the measured one is near zero.", "At Pd1, Pd2 and Al, a coarser mesh of k-points may change the gradient by up to a quarter, or by 0.04 × 10²¹ V/m² where it is small."]}, "run_times": {"this_property": ["Our DFT code, r²SCAN single point with electric field gradients (8 atoms, 3,087 k-points): 79 s on 4 vCPUs (Intel Xeon).", "Our DFT code, r²SCAN single point with electric field gradients on a coarser k-mesh as a check (8 atoms, 1,728 k-points): 41 s on 4 vCPUs (Intel Xeon).", "Our DFT code, r²SCAN single point (8 atoms, 800 k-points): 23 s on 4 vCPUs (AMD EPYC).", "Together these used 9.5 vCPU-minutes."]}}